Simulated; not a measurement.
{"formula": "SmCuSn", "space_group": "P6_3/mmc", "property": "plasma frequency and Fermi velocity", "method": {"name": "r²SCAN", "program": "Our DFT code and BoltzTraP2 26.3.1", "known_error": "In our tests on 28 metals, its plasma frequencies missed the measured ones by 13% in the median and were mostly too high, most of all in the magnets Fe and FeSn, at 1.7 and 2.6 times the measured."}, "notes": ["BoltzTraP2 interpolated the bands from 336 irreducible k-points. The sums over the Fermi surface are at 300 K, without spin–orbit coupling. The plasma frequency is Drude's, unscreened. All electrons are taken to have one mean free path λ, which isn't calculated. Correlations that make electrons heavier are left out.", "The remaining notes are on the crystal's structure and ground state.", "A real form can lie above another if it is made at high pressure or temperature. DFT can also misrank two forms, as r²SCAN puts rutile above anatase, and hcp Co above bcc.", "Sm is calculated as trivalent, with its 4f electrons held in the core, so their moment and levels are left out. Its PAW file is pslibrary's, regenerated with an added f projector that was set by agreement with VASP.", "The ground state's values with spin–orbit coupling are our DFT code's without it, plus the changes that VASP finds in r²SCAN, since our DFT code can't add it with our PAW files that hold 4f electrons in the core."], "structure": {"cell": {"a": 4.498, "c": 7.825}, "sites": [["Sm", "2a", 0, 0, 0], ["Cu", "2c", "1/3", "2/3", 0.25], ["Sn", "2d", "1/3", "2/3", 0.75]], "relaxed_in": "r²SCAN", "starting_structure": "a calculated one from the Materials Project"}, "values": {"plasma_frequency_eV": 2.82, "rms_fermi_velocity_1e5_m_per_s": 5.29, "resistivity_times_mean_free_path_1e-16_ohm_m2": 35.1, "lowest_plasma_frequency_eV": 1.99, "highest_plasma_frequency_eV": 3.16, "resistivity_times_mean_free_path_along_best_axis_1e-16_ohm_m2": 29.5, "resistivity_times_mean_free_path_along_worst_axis_1e-16_ohm_m2": 56.7}, "ground_state": {"method": "r²SCAN", "program": "our DFT code", "energy_above_hull_meV_per_atom": 38, "magnetic_order_without_4f_moments": "none"}, "notes_on_the_results": {"notes": ["The plasma frequency is 3.16 eV in the ab plane and 1.99 along c, with a root mean square of 2.82. On their own k-mesh, these sums have 0.25 states per eV and atom at the Fermi level.", "The resistivity times λ is 29.5 × 10⁻¹⁶ Ω m² in the ab plane and 56.7 along c, with a harmonic mean of 35.1.", "The remaining notes are on the crystal's structure and ground state.", "The crystal lies 38 meV per atom above another structure of this formula, one built by analogy with a form of SmAuSn, in space group F-43m."]}, "run_times": {"this_property": ["Our DFT code, r²SCAN single point with band energies, 2 runs (6 atoms, 405 k-points): 12 s (bands at 64 k-points) and 18 s (bands at 135 k-points) on 4 vCPUs (AMD EPYC).", "Our DFT code, r²SCAN single point with band energies, 3 runs (6 atoms, 405 k-points): from 8 s (bands at 336 k-points) to 14 s (bands at 320 k-points) on 16 vCPUs (AMD EPYC), summing to 31 s.", "BoltzTraP2, band interpolation and Boltzmann transport, 3 runs (6 atoms, 6 bands): from 6 s (64 irreducible k-points) to 8 s (336 irreducible k-points) on 4 vCPUs (AMD EPYC), summing to 20 s.", "Together these used 12 vCPU-minutes."]}}